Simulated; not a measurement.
{"subject": "InSb with Ge on 1.56% of the Sb sites (2.3×10²⁰ cm⁻³)", "series": ["Dopants on 1.56% of the Sb sites of InSb (2.3×10²⁰ cm⁻³)", "Ge on Sb in InSb"], "host": {"name": "InSb", "space_group": "F-43m", "conventional_vectors_ang": {"a": [6.521, 0.0, 0.0], "b": [0.0, 6.521, 0.0], "c": [0.0, 0.0, 6.521]}, "about": "Its lattice was relaxed beforehand in our DFT code, with r²SCAN+rVV10.", "conduction_edge_at": "Γ", "valence_edge_at": "Γ"}, "cell": {"about": "One neutral dopant in a periodic cell with the undoped lattice, so the dopants form an ordered array, all of them substitutional, with no pairs, clusters or compensating defects. It doesn't show whether so much can be dissolved, or how much of it would be active in a real sample. In particular, one neutral dopant can't form a negative DX centre by taking another's electron.", "formula": "In64Sb63Ge", "nearest_dopants_apart_ang": 18.4, "vectors_ang": [[0.0, 13.041, 13.041], [13.041, 0.0, 13.041], [13.041, 13.041, 0.0]]}, "structure": {"method": "r²SCAN in VASP 6.6.1 (our patched build), on a k-mesh of 3×3×3, through Γ, with our own optimiser. PBEsol first relaxed 6 starts with no symmetry in a cell of 64 atoms: the dopant on its site, with its neighbours moved out or in, with a bond broken in either of two ways, and shaken. r²SCAN then relaxed the lowest few there, each with the symmetry that it nearly had, and the best once more with no symmetry and a bond stretched. The lowest, and up to three others that might be lower at this concentration, were then relaxed in this cell. A form with less symmetry is taken only if it's lower by about 0.03 eV. In r²SCAN, a dopant whose valence differs from the replaced atom's began with a moment, and unless one is given lost it, or was lower without it. A hybrid's own relaxation, which wasn't run, might trap a carrier that this leaves free.", "site": "Sb site, beside 4 In", "point_group": "-43m", "keeps_the_site's_symmetry": true, "dopant's_move_ang": 0.0, "bonds_ang": ["In 2.626", "In 2.626", "In 2.626", "In 2.626"], "the_replaced_atom's_bonds_ang": ["In 2.824", "In 2.824", "In 2.824", "In 2.824"], "atoms_near_the_dopant_ang": ["Ge 0.000 0.000 0.000", "In 1.516 1.516 -1.516", "In -1.516 -1.516 -1.516", "In 1.516 -1.516 1.516", "In -1.516 1.516 1.516"]}, "lattice_strain": {"method": "r²SCAN in VASP 6.6.1 (our patched build): the doped cell's stress, less the undoped cell's and corrected for the plane waves' cutoff and the forces left on its atoms, over the host's stiffness. This is the strain that would free the cell, to first order, averaged over the dopant's orientations. It includes the free carriers' own effect. The bands below are at the undoped lattice, and the gap's further change is the undoped host's under this strain, in r²SCAN.", "known_error": "Against measured lattices, for 17 dopants in Si, Ge, diamond, GaAs, GaSb and two oxides, the median error in the strain over the dopants' density was 0.25 Å³, or 9%, with every sign right, which passed our check. In those oxides, Nb's in SrTiO₃ was 1% too large, and Sn's in In₂O₃ 37% too small. It has no layered host.", "mean_linear_strain_percent": -0.112, "linear_strain_over_the_dopants'_density_ang3": -4.97, "gap's_further_change_eV": 0.02}, "bands": {"method": "Each method is a self-consistent run in VASP 6.6.1 (our patched build) on the structure above, with a Gaussian smearing of 0.08 eV and no spin–orbit coupling. Our own script unfolds its orbitals by projecting them on the host's Bloch states. A doped cell's band edge is where most of the weight of the host's edge state has gone, so the dopant's own states may lie in the gap beyond it. Where the dopant splits degenerate states, an edge or valley is the mean of those that fold onto one k-point of the cell. Changes are from the same cell with no dopant, and an edge's own shift is against the mean potential at the cores of the host's atoms beyond the dopant's neighbours. A share on an atom is that of the weight within all the atoms' spheres. Carriers count as free where over half of their orbital (or 35%, if that gives a whole number of them) lies on the host's few states nearest the edge, or nearly all on its nearest dozen, and the edge itself holds some. Two filled orbitals that share one such state evenly count as one. The plane waves reach 430 eV, with the PAW files Ge_d_GW, In_d_GW and Sb_GW. The undoped host's Fermi surface for that many carriers comes from fine k-meshes of its primitive cell, in the same method, at 0 K, and gives the rigid bands' values. The unfolded band's shift and slope at 4 pairs of k-points then give the values with the dopant, and those with the same carriers in a uniform background in its place. Those points lie away from the array's Bragg planes, on HSE06's surface for the nearest of 0.5, 1, 2 or 3 carriers in the cell. An ordered array also slows an orbital just by mixing in the host's states that it folds nearby, as a random alloy wouldn't. So the slope is divided by that which the same mixture of up to 14 of the nearest would have in the rigid bands. The Fermi level and the edges keep the array's repulsion between those states, except among nearly level ones, whose mean is taken. The optical mass is ne²/ε₀ωp², with ωp unscreened, so a measured plasma edge lies lower by about √ε∞. It has no enhancement by phonons. None of these functionals has the carriers' dynamical screening, which narrows a real doped crystal's gap, and only the hybrid has part of their exchange. The absorption edge is the lowest vertical transition that the carriers don't block, whether or not it's allowed, with no excitons or band tails. The band that holds no carriers is taken to shift as its edge does. The array folds host states near the valence edge onto each other, and the dopant's self-consistent potential mixes them. The scattering potential is the root-mean-square matrix element between those that first become nearly level, about 0.18 eV from the edge and 0.42 Å⁻¹ apart, times the cell's volume. Where a second band is nearly level at the same wavevector, the mean includes the element with it too, which may be zero by symmetry. In the Born approximation the rate of scattering between them goes as its square. It isn't a mobility, and says nothing of scattering between other states. It's left out where the dopant mixes them strongly with further levels.", "known_error": "The masses missed our check against measured plasma energies: for 10 pairs of host and dopant, HSE06's median error was 32%, and the meta-GGAs' 19 to 34%. In HSE06, Mo in In₂O₃ got no mass, and counts as a miss. P in Ge was within 1%, Sn in In₂O₃ about 10% too light, C in GaAs 45% too heavy, and Nb in SrTiO₃ 65% too light. Two labs' masses for Al in ZnO themselves differ by a factor of 1.8. The rise of the absorption edge, or of the Fermi level over the valence edge, missed our check: for 10 donors in oxides and GaN, HSE06's was always above the measured one, by a median of 0.24 eV, or 82%, and the meta-GGAs' by 0.23 to 0.29 eV. It had the right order in 39 of the 41 pairs of one lab's samples that differ by over 0.05 eV. The gap's narrowing by carriers missed our check: for Si in β-Ga₂O₃ and Zn in GaAs, HSE06 gave only about 12% of that inferred from measurements, and the meta-GGAs about 5%. In our tests on F in ZnO and Al in Si, a cutoff of 620 eV with finer grids moved the meta-GGAs' change of gap, Fermi level and mass by at most 1%. For Al in 54 atoms of Si, a finer k-mesh moved HSE06's by 3%, 1% and under 1%. The array's shape matters. For 147 dopants in two shapes of cell, scaled to one concentration, r²SCAN's change of gap differed by a median of 0.012 eV (28% of it), and for one in ten by over 0.04 eV, or more than its own size. Between two shapes of cell, for 120 donors and acceptors in r²SCAN, the dopant's effect on the Fermi level differed by a median of 0.006 eV (2% of its depth), and for one in ten by over 0.04 eV (9%). Its effect on the mass differed by under 4% of the mass for nine in ten. ", "r²SCAN, a meta-GGA": {"k_mesh": "3×3×3, through Γ", "spin": "It was run without spin.", "outcome": "Each dopant gives 1 free hole to the host's valence band, or 2.3×10²⁰ cm⁻³.", "gap_change_eV": -0.019, "conduction_edge": {"shift_eV": 0.012, "weight_kept_percent": 100, "on_the_dopant_percent": 0.8}, "valence_edge": {"shift_eV": 0.031, "weight_kept_percent": 99, "on_the_dopant_percent": 1.5}, "free_holes": {"with_the_dopant": {"fermi_level_below_the_valence_edge_eV": 0.126, "fermi_level_below_the_conduction_edge_eV": 0.22, "absorption_edge's_rise_eV": 0.227, "optical_mass_in_electron_masses": 0.357, "unscreened_plasma_energy_eV": 0.933}, "undoped_in_a_uniform_background": {"gap_change_eV": 0.002, "fermi_level_below_the_valence_edge_eV": 0.127, "absorption_edge's_rise_eV": 0.249, "optical_mass_in_electron_masses": 0.355, "unscreened_plasma_energy_eV": 0.936}, "undoped_with_rigid_bands": {"fermi_level_below_the_valence_edge_eV": 0.128, "absorption_edge's_rise_eV": 0.248, "optical_mass_in_electron_masses": 0.354, "unscreened_plasma_energy_eV": 0.937, "states_at_the_fermi_level_per_eV_cm3": 2.7e+21}, "rigid_bands'_change_with_spin_orbit_coupling": {"fermi_level's_depth_eV": 0.124, "optical_mass_percent": 22}}, "band_at_the_fermi_surface": {"slope_over_the_undoped_band's": 0.99, "at_each_pair_of_k_points": [0.99, 0.99, 0.99, 0.99], "with_only_the_seven_nearest_put_down_to_the_array": 0.99, "with_the_array's_own_slowing": 0.98, "weight_kept_percent": 98, "on_the_dopant_percent": 1.6, "mostly_in_its_shell": "p", "on_the_replaced_atom_when_undoped_percent": 1.2}, "scattering_potential_for_holes_eV_ang3": 47.0}, "TASK, a meta-GGA made for band gaps": {"k_mesh": "3×3×3, through Γ", "spin": "It was run without spin.", "outcome": "Each dopant gives 1 free hole to the host's valence band, or 2.3×10²⁰ cm⁻³.", "gap_change_eV": -0.019, "conduction_edge": {"shift_eV": 0.014, "weight_kept_percent": 100, "on_the_dopant_percent": 0.9}, "valence_edge": {"shift_eV": 0.033, "weight_kept_percent": 99, "on_the_dopant_percent": 1.6}, "free_holes": {"with_the_dopant": {"fermi_level_below_the_valence_edge_eV": 0.133, "absorption_edge's_rise_eV": 0.232, "optical_mass_in_electron_masses": 0.346, "unscreened_plasma_energy_eV": 0.948}, "undoped_in_a_uniform_background": {"gap_change_eV": 0.002, "fermi_level_below_the_valence_edge_eV": 0.134, "absorption_edge's_rise_eV": 0.254, "optical_mass_in_electron_masses": 0.344, "unscreened_plasma_energy_eV": 0.951}, "undoped_with_rigid_bands": {"fermi_level_below_the_valence_edge_eV": 0.134, "absorption_edge's_rise_eV": 0.252, "optical_mass_in_electron_masses": 0.343, "unscreened_plasma_energy_eV": 0.952, "states_at_the_fermi_level_per_eV_cm3": 2.6e+21}}, "band_at_the_fermi_surface": {"slope_over_the_undoped_band's": 0.99, "at_each_pair_of_k_points": [0.99, 0.99, 0.99, 0.99], "with_only_the_seven_nearest_put_down_to_the_array": 0.99, "with_the_array's_own_slowing": 0.98, "weight_kept_percent": 98, "on_the_dopant_percent": 1.7, "mostly_in_its_shell": "p", "on_the_replaced_atom_when_undoped_percent": 1.3}, "scattering_potential_for_holes_eV_ang3": 47.0}, "LAK, a meta-GGA made for gaps and bonding": {"k_mesh": "3×3×3, through Γ", "spin": "It was run without spin.", "outcome": "Each dopant gives 1 free hole to the host's valence band, or 2.3×10²⁰ cm⁻³.", "gap_change_eV": -0.021, "conduction_edge": {"shift_eV": 0.012, "weight_kept_percent": 100, "on_the_dopant_percent": 0.8}, "valence_edge": {"shift_eV": 0.033, "weight_kept_percent": 99, "on_the_dopant_percent": 1.6}, "free_holes": {"with_the_dopant": {"fermi_level_below_the_valence_edge_eV": 0.125, "absorption_edge's_rise_eV": 0.217, "optical_mass_in_electron_masses": 0.364, "unscreened_plasma_energy_eV": 0.924}, "undoped_in_a_uniform_background": {"gap_change_eV": -0.001, "fermi_level_below_the_valence_edge_eV": 0.126, "absorption_edge's_rise_eV": 0.238, "optical_mass_in_electron_masses": 0.361, "unscreened_plasma_energy_eV": 0.928}, "undoped_with_rigid_bands": {"fermi_level_below_the_valence_edge_eV": 0.126, "absorption_edge's_rise_eV": 0.239, "optical_mass_in_electron_masses": 0.361, "unscreened_plasma_energy_eV": 0.928, "states_at_the_fermi_level_per_eV_cm3": 2.8e+21}}, "band_at_the_fermi_surface": {"slope_over_the_undoped_band's": 0.99, "at_each_pair_of_k_points": [0.99, 0.99, 0.99, 0.99], "with_only_the_seven_nearest_put_down_to_the_array": 0.99, "with_the_array's_own_slowing": 0.98, "weight_kept_percent": 98, "on_the_dopant_percent": 1.7, "mostly_in_its_shell": "p", "on_the_replaced_atom_when_undoped_percent": 1.2}, "scattering_potential_for_holes_eV_ang3": 46.0}, "no_result": {"HSE06": "It wasn't run in this cell."}}, "run_times": ["PBEsol relaxation of a doped cell in VASP, 6 runs (64 atoms): 171 to 342 s each on 16 vCPUs (AMD EPYC, Intel Xeon).", "r²SCAN relaxation of a doped cell in VASP, 3 runs (64 to 128 atoms): 1,166 to 5,966 s each on 32 vCPUs (AMD EPYC, Intel Xeon).", "r²SCAN bands of the doped cell in VASP (128 atoms): 9,429 s on 32 vCPUs (AMD EPYC).", "r²SCAN bands of the undoped cell in VASP (128 atoms): 13,236 s on 32 vCPUs (AMD EPYC).", "r²SCAN bands of the undoped cell with carriers in a uniform background in VASP (128 atoms): 7,414 s on 32 vCPUs (Intel Xeon).", "TASK bands of the doped cell in VASP (128 atoms): 13,530 s on 32 vCPUs (AMD EPYC).", "TASK bands of the undoped cell in VASP (128 atoms): 7,626 s on 32 vCPUs (Intel Xeon).", "TASK bands of the undoped cell with carriers in a uniform background in VASP (128 atoms): 11,280 s on 32 vCPUs (AMD EPYC).", "LAK bands of the doped cell in VASP (128 atoms): 19,606 s on 32 vCPUs (AMD EPYC).", "LAK bands of the undoped cell in VASP (128 atoms): 6,307 s on 32 vCPUs (Intel Xeon).", "LAK bands of the undoped cell with carriers in a uniform background in VASP (128 atoms): 13,114 s on 32 vCPUs (AMD EPYC).", "r²SCAN stress of the doped cell in VASP (128 atoms): 8,595 s on 32 vCPUs (Intel Xeon).", "r²SCAN stress of the undoped cell in VASP (128 atoms): 7,283 s on 32 vCPUs (Intel Xeon)."]}